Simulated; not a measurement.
{"formula": "LiSi", "space_group": "I4_1/a", "property": "plasma frequency and Fermi velocity", "method": {"name": "r²SCAN", "program": "The DFT code and BoltzTraP2 26.3.1", "known_error": "In our tests on 28 metals, its plasma frequencies missed the measured ones by 13% in the median and were mostly too high, most of all in the magnets Fe and FeSn, at 1.7 and 2.6 times the measured."}, "caution": "Some of these results are doubtful; see the notes after them.", "structure": {"origin_choice": 2, "cell": {"a": 9.312, "c": 5.741}, "sites": [["Li", "16f", 0.0806, 0.1147, 0.446], ["Si", "16f", 0.1109, 0.0466, 0.9052]], "relaxed_in": "r²SCAN", "starting_structure": "a measured one from the Crystallography Open Database"}, "values": {"plasma_frequency_eV": null, "rms_fermi_velocity_1e5_m_per_s": null, "resistivity_times_mean_free_path_1e-16_ohm_m2": null}, "ground_state": {"method": "r²SCAN", "program": "dft", "energy_above_hull_meV_per_atom": 0, "magnetic_order": "none"}, "notes_on_the_results": {"notes": ["BoltzTraP2 interpolated the bands from 352 irreducible k-points. The sums over the Fermi surface are at 300 K, without spin–orbit coupling. The plasma frequency is Drude's, unscreened. All electrons are taken to have one mean free path λ, which isn't calculated. Correlations that make electrons heavier are left out. The figures below failed a check, so they are only a guide, and aren't given as values.", "The plasma frequency is 0.19 eV in the ab plane and 0.17 along c, with a root mean square of 0.18. The root-mean-square velocity is 2.19 × 10⁵ m/s. On their own k-mesh, these sums have 0.004 states per eV and atom at the Fermi level.", "The resistivity times λ is 3200 × 10⁻¹⁶ Ω m² in the ab plane and 3900 along c, with a harmonic mean of 3400. A product of over 999 isn't given as a value, since it is only rough, and the k-mesh's noise can make it far too low.", "With under 0.02 states per eV and atom at the Fermi level the sums are unsure, since the k-meshes may miss or misjudge such small pockets of carriers. The valence and conduction bands overlap by next to nothing, if at all, so the number of carriers depends strongly on the temperature.", "A plasma frequency under 0.2 eV may be mostly the k-mesh's noise.", "The remaining notes are on the crystal's structure and ground state.", "The ground state's bands, in r²SCAN, touch or overlap only slightly, and that functional can close a real gap."]}, "run_times": {"this_property": ["r²SCAN single point with band energies, 5 runs (16 atoms, 96 k-points): from 6 s (bands at 50 k-points) to 11 s (bands at 352 k-points) on 16 vCPUs (AMD EPYC), summing to 45 s.", "BoltzTraP2, band interpolation and Boltzmann transport, 3 runs (16 atoms, 5 bands): from 2 s (352 irreducible k-points) to 3 s (125 irreducible k-points) on 4 vCPUs (AMD EPYC), summing to 8 s.", "Together these used 13 vCPU-minutes."]}}